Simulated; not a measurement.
{"formula": "CaEuAu2In4", "space_group": "Amm2", "property": "Mössbauer parameters", "of": {"nucleus": "151Eu"}, "method": {"name": "r²SCAN", "program": "dft", "known_error": "In our tests its isomer shifts missed 26 measured ones by 1.3 mm/s on average, of a range of 14."}, "notes": ["The parameters are for atoms at rest. Velocities are for the γ ray of 21.54 keV. The coupling is eQVzz, for the ground level's tabulated quadrupole moment Q of +903 mb (Stone, IAEA, INDC(NDS)-0833, 2021).", "The isomer shift is against EuF₃, from the density at the nucleus by a straight line that is fitted to the measured shifts of 26 sites. It spreads the shifts of Eu(II) about half as widely again as they are measured. For Eu(III) it has held only in oxides and a fluoride. Beside Cl and Br, r²SCAN left that ion partly divalent, and its shift 4 mm/s too low. We haven't compared this nucleus's calculated couplings with measured ones.", "Spin–orbit coupling is left out, which can move the gradients at and beside Eu, Au and In. In our tests it moved some heavy elements' by next to nothing, and Bi's in Bi₂Se₃ by over half.", "The gradients are those of the magnetic state, whose order, uneven filling of the orbitals or slight distortion can give a site a gradient or an asymmetry that the structure's symmetry forbids.", "In a metal, Eu that is really trivalent or of intermediate valence can come out too nearly divalent, with a shift that is several mm/s too low.", "The remaining notes are on the crystal's structure and ground state.", "r²SCAN puts Eu's filled 4f levels too high, which narrows the gap of a compound of divalent Eu or closes it, and its volume can be 5% too small.", "r²SCAN can choose the wrong magnetic order in a metal."], "caution": "The crystal's structure or ground state is in some doubt; see the notes after the results.", "values": {"sites": {"Eu": {"isomer_shift_mm_per_s": -9.7, "quadrupole_coupling_mm_per_s": 12.85, "Vzz_1e21_V_per_m2": 10.2, "asymmetry": 0.65, "Vzz_axis": "along a"}}}, "structure": {"cell": {"a": 7.574, "b": 4.62, "c": 11.016}, "sites": [["Ca", "2a", 0, 0, 0], ["Eu", "2b", 0.5, 0, 0.151], ["Au", "2a", 0, 0, 0.2857], ["Au", "2b", 0.5, 0, 0.8645], ["In", "4c", 0.1975, 0, 0.7118], ["In", "4c", 0.2998, 0, 0.4406]], "relaxed_in": "r²SCAN", "starting_structure": "a calculated one from the Open Quantum Materials Database"}, "ground_state": {"method": "r²SCAN", "program": "dft", "energy_above_hull_meV_per_atom": 1, "magnetic_order": "antiferromagnetic", "kind_of_order_is_decided_in_this_method": false}, "notes_on_the_results": {"notes": ["No hyperfine field is given, since in our tests at Eu and Gd its contact part was 3 to 8 times the whole measured field.", "The remaining notes are on the crystal's structure and ground state.", "The magnetic order is undecided, since the lowest states are too close to rank with confidence.", "Spin–orbit coupling takes the ground state's density of states at the Fermi level from 0.37 to 0.47 per eV per atom."]}, "run_times": {"this_property": ["r²SCAN single point with electric field gradients, 2 runs (16 atoms, spin-polarised): 3.4 min (275 k-points) and 5.3 min (539 k-points) on 16 vCPUs (Intel Xeon)."]}}